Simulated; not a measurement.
{"formula": "Ag2SnSe3", "space_group": "Imm2", "property": "point defect", "of": {"defect": "Al on Sn's site"}, "method": {"name": "r²SCAN+rVV10 supercell at one k-point, searched from several starting structures in PBEsol, corrected for its size, and set against HSE06's band edges", "program": "VASP 6.6.1, with our DFT code for the band edges and the permittivity, and pydefect 0.10.1 for the correction", "known_error": "Twenty-four acceptors' levels were 0.26 eV from measured ones on average, and mostly too deep; formation energies were 0.5 eV off for Schottky and Frenkel pairs, nearly all in halides, and a like calculation of neutral oxygen vacancies was 0.8 eV off; those tests had no host whose gap r²SCAN closes."}, "notes": ["Charges from +1 to −1 were calculated, in a supercell of 48 atoms whose images lie 10.4 Å apart. There, at one mean-value k-point, away from Γ, VASP relaxed eight defect structures with PBEsol, and then, with r²SCAN+rVV10, the best at each charge that the defect held. A relaxation stops, often at its first step in the second functional, once it is predicted to gain under 4 meV more in the first or 8 meV in the second, and that gain is counted. One that runs out of steps may have up to 50 meV left. The size correction (after Kumagai and Oba) uses a static permittivity of 10.0 to 13.0 by axis, from our DFT code's perturbation theory with r²SCAN. That functional gives this crystal next to no gap, so the permittivity is a rough one, from a coarse k-mesh that avoids the points of high symmetry, and with the response to a field in HSE06.", "The values leave out spin–orbit coupling.", "The remaining notes are on the crystal's structure and ground state.", "r²SCAN+rVV10 puts Cu's and Ag's filled d levels too high, so such a compound's gap is typically 0.6 to 1.1 eV too narrow, and can close."], "caution": "Some of these results are doubtful; see the notes after them.", "values": {"host_band_gap_eV": 0.11, "stable_charges": [0, -1], "transition_levels": [{"charges": "0/-1", "above_valence_band_eV": 0.08, "below_conduction_band_eV": 0.03, "kind": "shallow acceptor"}], "formation_energy_with_fermi_level_at_valence_band_top_eV": {"0": 0.43, "-1": 0.52}, "formation_energy_with_fermi_level_in_mid_gap_eV": 0.43, "growth_for_these_energies": {"favours_the_defect": "most", "chemical_potentials_from_elements_at_0_K_eV": {"Al": -2.58, "Sn": -1.24}, "in_equilibrium_with": ["the phases into which the crystal would decompose, in its place", "solid Ag₈SnSe₆ from the Materials Project", "solid AgSe₂ (structure by analogy)", "solid AgAlSe₂ from the Materials Project"]}}, "structure": {"cell": {"a": 4.216, "b": 12.638, "c": 6.156}, "sites": [["Ag", "4d", 0, 0.3357, 0], ["Sn", "2a", 0, 0, 0.0338], ["Se", "2b", 0, 0.5, 0.2707], ["Se", "4d", 0, 0.1679, 0.2512]], "relaxed_in": "r²SCAN+rVV10", "starting_structure": "a calculated one from the Open Quantum Materials Database"}, "ground_state": {"method": "r²SCAN+rVV10", "program": "our DFT code", "energy_above_hull_meV_per_atom": 34, "magnetic_order": "none"}, "notes_on_the_results": {"notes": ["Aligned by the mean electrostatic potential, HSE06's valence-band top lies 0.35 eV below r²SCAN+rVV10's, and its conduction-band bottom 0.19 eV below r²SCAN+rVV10's, whose bands overlap by 0.05 eV with the supercell's settings. Since its bands meet or nearly do, r²SCAN+rVV10's edges needn't be the same states as HSE06's, so whatever rests on them is rough. Unless it is said below, a deep level stays put while those edges move, so its depth changes by that edge's shift.", "The level (0/−1) is shallow: no deeper state of its hole was found by a search that began in PBEsol, and a hydrogen-like model with a calculated band mass of 0.76 free-electron masses binds it by roughly 0.084 eV.", "At a charge of −1, it has 4 Se at 2.34 to 2.51 Å, where Sn had 4 Se at 2.51 to 2.66 Å.", "These energies put the crystal 34 meV per atom above its competing phases of other formulas, so it is taken as level with them, which narrows the chemical potentials' range or fixes them.", "With the Fermi level at the valence-band top, the formation energy is 1.62 eV at a charge of +1. By these runs that charge is never stable, and in a larger cell the defect may not keep it.", "The level (0/−1) lies so near the conduction-band bottom that the charge −1 may not be stable. With so narrow a gap in r²SCAN the bands are far from parabolic, so the band mass is rough, and so is a shallow level's depth. Only the nearest neighbours are listed, so longer bonds may be left out.", "The remaining notes are on the crystal's structure and ground state.", "Another structure of this formula, one built by analogy in space group Cc, lies 16 meV per atom below the crystal."]}, "run_times": {"this_property": ["Our DFT code, r²SCAN single point, 2 runs (6 atoms): 8 s (72 k-points) and 24 s (540 k-points) on 4 vCPUs (AMD EPYC).", "Our DFT code, r²SCAN single point with band energies, 2 runs (6 atoms, 320 k-points): 13 s (bands at 210 k-points) and 27 s (bands at 711 k-points) on 16 vCPUs (AMD EPYC).", "Our DFT code, r²SCAN single point with band energies, 3 runs (6 atoms): from 12 s (135 k-points, bands at 4 k-points) to 23 s (320 k-points, bands at 36 k-points) on 4 vCPUs (AMD EPYC), summing to 56 s.", "Our DFT code, HSE06 single point with band energies, 3 runs (6 atoms, 135 k-points): from 2.1 min (bands at 5 k-points) to 2.4 min (bands at 7 k-points) on 16 vCPUs (AMD EPYC), summing to 6.8 min.", "Our DFT code, HSE06 single point (6 atoms, 135 k-points): 65 s on 16 vCPUs (AMD EPYC).", "Our DFT code, r²SCAN DFPT permittivity and Born charges with their ground state, stopped by an error (6 atoms, 48 k-points): 80 s on 16 vCPUs (AMD EPYC).", "Our DFT code, HSE06 DFPT permittivity and Born charges with their ground state (6 atoms, 48 k-points): 24 min on 16 vCPUs (AMD EPYC).", "Our DFT code, r²SCAN DFPT Γ-point phonons with their ground state (6 atoms, 48 k-points): 8.5 min on 4 vCPUs (AMD EPYC).", "pydefect, finite-size charge corrections, 7 runs: 2 to 3 s each on 4 vCPUs, summing to 18 s.", "Its runs, timed or not, include those on the perfect crystal, and any on an element, but not those behind its hull of competing phases."]}}